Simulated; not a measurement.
{"formula": "Zn2WO4", "space_group": "C2/c", "property": "point defect", "of": {"defect": "interstitial O"}, "method": {"name": "HSE06 supercell at one k-point, with the atoms held where r²SCAN left them after a search in PBEsol, and corrected for its size", "program": "VASP 6.6.1, with our DFT code for the band gap and the permittivities, and pydefect 0.10.1 for the correction"}, "notes": ["Charges from 0 to −2 were calculated, in a supercell of 70 atoms whose images lie 10.2 Å apart. There, at one mean-value k-point, away from Γ, VASP relaxed nine defect structures with PBEsol, and then, with r²SCAN, the best at each charge that the defect held. A relaxation stops, often at its first step in the second functional, once it is predicted to gain under 4 meV more in the first or 8 meV in the second, and that gain is counted. One that runs out of steps may have up to 50 meV left. The size correction (after Kumagai and Oba) uses a static permittivity of 13 to 31 by axis.", "Only its likeliest places were calculated, so a lower one may have been missed. Only the nearest neighbours are listed, so longer bonds may be left out.", "The remaining notes are on the crystal's structure and ground state.", "The gap in r²SCAN is typically 20 to 30% too narrow, by our tests."], "values": {"host_band_gap_eV": 1.87, "stable_charges": [0], "further_charges_may_be_stable": true, "transition_levels": []}, "structure": {"cell": {"a": 7.924, "b": 10.906, "c": 4.787, "beta": 115.23}, "sites": [["Zn", "8f", 0.1433, 0.1192, 0.4662], ["W", "4e", 0, 0.6029, 0.25], ["O", "8f", 0.1522, 0.4502, 0.1577], ["O", "8f", 0.1512, 0.2948, 0.676]], "relaxed_in": "r²SCAN", "starting_structure": "a calculated one from the Open Quantum Materials Database"}, "ground_state": {"method": "r²SCAN", "program": "our DFT code", "energy_above_hull_meV_per_atom": 92, "magnetic_order": "none"}, "notes_on_the_results": {"notes": ["VASP then ran HSE06 on two of the defect's structures and on the perfect cell, with the atoms held. Those are the states that were stable in r²SCAN or might become so, and the hybrid hasn't tested any other charge. The valence-band top is the perfect cell's highest level, moved by r²SCAN's step from its k-point to the true top, and the gap of 1.9 eV is HSE06's by our DFT code. These values leave out spin–orbit coupling, which narrows the ground state's gap by 0.05 eV.", "The defect is neutral at every Fermi level, with no level found in the gap. No positive state was found to be stable in the gap. No negative state was found to be stable in the gap (though the crossing (0/−2) lies only 0.29 eV inside the conduction band).", "Counting from the valence-band top, the study from r²SCAN's energies, in the same gap, has no level in the gap.", "At a charge of 0, it has 4 Zn at 1.88 to 2.09 Å.", "No run was made at a positive charge, since the search stops where PBEsol shows no level of the defect's own for more holes, so such a state isn't ruled out."], "on_the_method": {"known_error": "This sort of defect wasn't checked systematically, but donors' levels deeper than 0.1 eV were 0.3 eV from measured ones on average, and anion vacancies' 0.5 eV."}}, "run_times": {"this_property": ["Our DFT code, r²SCAN single point (14 atoms, 60 k-points): 7 s on 4 vCPUs (AMD EPYC).", "Our DFT code, HSE06 single point with band energies (14 atoms, 90 k-points, bands at 4 k-points): 2.4 min on 16 vCPUs (AMD EPYC).", "Our DFT code, r²SCAN single point with band energies (14 atoms, 96 k-points, bands at 4 k-points): 11 s on 4 vCPUs (AMD EPYC).", "Our DFT code, r²SCAN DFPT Γ-point phonons, permittivity and Born charges with their ground state (14 atoms, 144 k-points, further k-points of its own for the field's response): 2.7 min on 16 vCPUs (AMD EPYC).", "pydefect, finite-size charge corrections, 6 runs: 2 s each on 4 vCPUs (AMD EPYC), summing to 12 s.", "Its runs, timed or not, include those on the perfect crystal, and the semilocal search for the defect's structures."]}}